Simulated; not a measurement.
{"formula": "Ca2FeN2", "space_group": "Pnma", "property": "refractive index and optical absorption", "method": {"name": "r²SCAN by independent particles, moved to HSE06's gap, without excitons, local fields, phonons or spin–orbit coupling", "program": "dft", "known_error": "We have no test on magnets, and in our tests on 54 other crystals with direct gaps over 1.2 eV, it missed the refractive index measured below the gap by 3% on average."}, "notes": ["HSE06 can open a false gap in a magnetic chalcogenide, pnictide or intermetallic compound of V, Cr, Fe, Co or Ni that is really a metal, or make a real gap far too wide: in one of our tests three times the measured one.", "The onsets share the error of HSE06's gap. In our tests on 44 magnetic insulators of 3d metals, HSE06 missed the measured gap, mostly an edge of absorption, by 0.7 eV on average, and was usually too wide.", "The remaining notes are on the crystal's structure and ground state.", "r²SCAN can choose the wrong magnetic order, or give one to a crystal that really has none."], "caution": "Some of these results are doubtful; see the notes after them.", "values": {"refractive_index_at_long_wavelengths": 2.72, "electronic_permittivity": 7.41, "refractive_index_at_589_nm": 3.23, "refractive_index_at_589_nm_by_polarisation": {"along a": 3.57, "along b": 2.96, "along c": 3.13}, "birefringence_at_long_wavelengths": 0.29, "birefringence_at_589_nm": 0.62, "abbe_number": null, "onset_of_direct_absorption_at_1_per_μm_eV": 1.87, "onset_above_band_gap_eV": 0.22, "onset_of_direct_absorption_at_10_per_μm_eV": 2.28, "direct_absorption_at_589_nm_per_μm": 5.5, "efficiency_of_an_ideal_solar_cell_0.5_μm_thick_by_direct_absorption_percent": 21.8}, "structure": {"cell": {"a": 6.488, "b": 4.857, "c": 10.064}, "sites": [["Ca", "4c", 0.0574, 0.25, 0.1879], ["Ca", "4c", 0.1502, 0.25, 0.5629], ["Fe", "4c", 0.2188, 0.25, 0.8505], ["N", "4c", 0.3016, 0.25, 0.0248], ["N", "4c", 0.4503, 0.25, 0.7302]], "relaxed_in": "r²SCAN", "starting_structure": "a calculated one from the Alexandria database"}, "ground_state": {"method": "r²SCAN", "program": "dft", "energy_above_hull_meV_per_atom": 88, "magnetic_order": "antiferromagnetic"}, "notes_on_the_results": {"notes": ["Every transition is moved up by 0.94 eV, which makes the least direct gap 1.86 eV, as in HSE06. The band gap in HSE06 is 1.65 eV, and without phonons nothing is absorbed between the two.", "The transition across r²SCAN's least direct gap is weak: its Kane energy 2|p|²/m is 0.04 eV, as a mean over polarisations (0.07 along a, 0.04 along b and 0.02 along c). Several states lie at each end, and the Kane energy is summed over those at one end. The first transition at that point whose mean Kane energy is 1 eV or more lies 0.73 eV higher.", "The polarisations' onsets lie close together: their spread, from where one reaches 1 per μm to where all do, is 0.03 eV.", "Up to 9 eV, the mean ε₂, smoothed by 0.1 eV, has a peak of 11 at 3.3 eV.", "Light of 589 nm lies above the direct gap, so the index there is the real part of a complex one, which we haven't tested and which can change fast with the wavelength. The mean index rises by 0.1880 from 656 to 486 nm, for an Abbe number of 11.9, which doesn't count, since the crystal absorbs at or near those wavelengths.", "Sunlight (AM1.5G) offers 24.0 mA/cm² above the band gap of 1.65 eV, of which a film 500 nm thick on a mirror, with no reflection at its front, absorbs 17.6 by direct transitions. With only the radiative loss of a perfect absorber with that gap, a film's efficiency would be 21.8%. That is as uncertain as the absorption near the edge.", "The shift exceeds the gap that it corrects, so the strength of the absorption near the edge is uncertain. Where that absorption is strong, the index is uncertain too, even at long wavelengths. In a magnet one shift for all transitions is crude, and those within an ion's own shell, which colour many such crystals, are missing.", "The order of its spins splits polarisations that the given structure makes alike, so the spread of the onsets is unsure, and the birefringence may owe something to that order.", "The remaining notes are on the crystal's structure and ground state.", "The crystal lies 88 meV per atom above another structure of this formula, one from the Materials Project in space group C2/m.", "Without a U, the gap in r²SCAN of a compound with moments on an open d shell can be several times too narrow."]}, "run_times": {"this_property": ["HSE06 single point with band energies (40 atoms, 12 k-points, bands at 10 k-points, spin-polarised): 60 s on 32 vCPUs (AMD EPYC).", "r²SCAN single point with independent-particle optics (40 atoms, 72 k-points, 36-point k-mesh for the optics, 434 bands, k·p interpolation between the k-points, spin-polarised): 3.3 min on 16 vCPUs (AMD EPYC).", "r²SCAN single point with independent-particle optics (40 atoms, 72 k-points, 1 k-point for the optics, 173 empty bands, spin-polarised): 84 s on 16 vCPUs (AMD EPYC).", "Together these used 1.8 vCPU-hours."]}}